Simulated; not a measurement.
{"formula": "Cs4SrHg3F12", "space_group": "Im-3m", "property": "orbital make-up of the electronic states", "method": {"name": "r²SCAN, with Löwdin's projections of the states", "program": "our DFT code", "known_error": "In our tests on 61 crystals, our DFT code and VASP agreed within 0.05 eV on a centre and 1 point on a share nine times in ten, but another choice of orbitals often changes a share by 10 to 60% of itself, and typically moves a centre by 0.1 eV, or by 0.3 for an early metal's d and 0.7 for a metal's p."}, "notes": ["Our DFT code projects the states on free atoms' orbitals, made orthogonal by Löwdin's method, and our own script averages over energy, so counts and shares are approximate.", "A shell's centre is the mean energy of the middle 80% of its filled states, over all its element's atoms, and its marks are the means around their 10% and 90% points. Its count includes its share of the bonds, so a formally empty shell has one too.", "What a shell has below the lowest energy that is counted, as in the 2s bands of N, O and F, is left out, so its count can be short.", "Energies are from the valence-band top, and states are counted down to −12 eV, or −17 for Cs 5p and Hg 5d. A shell may have gaps between its marks, so its centre is a mean and needn't be a level. Weight in a distant band can pull a mark far out, and the centre too.", "The shares of the highest filled and the lowest empty state are means over any states that are degenerate with them. Those within 0.3 eV can differ, since a flatter band nearby can outweigh that state.", "The empty d shell of Sr is projected on for the shares, and not for the counts.", "The empty d shell of Cs isn't projected on, so the other atoms' shares take in part of that weight.", "The d shell of Sr is wide enough to take in part of the neighbours' states, so its weight in the filled states can be too high.", "These states are calculated without spin–orbit coupling, which would split Cs 5p and Hg 5d.", "The remaining notes are on the crystal's structure and ground state.", "The gap of a halide in r²SCAN is typically 25 to 35% too narrow, by our tests.", "With spin–orbit coupling a gap in r²SCAN is usually too narrow, so it needn't be nearer the real one than the gap without."], "caution": "Some of these results are doubtful; see the notes after them.", "structure": {"cell": {"a": 9.258}, "sites": [["Cs", "8c", 0.25, 0.25, 0.25], ["Sr", "2a", 0, 0, 0], ["Hg", "6b", 0, 0.5, 0.5], ["F", "12d", 0.25, 0, 0.5], ["F", "12e", 0.2551, 0, 0]], "relaxed_in": "r²SCAN", "starting_structure": "a calculated one from the Alexandria database"}, "values": {"filled_shells": {"Cs 5p": {"electrons_per_atom": 6.0, "centre_eV": -6.39, "lower_mark_eV": -6.6, "upper_mark_eV": -5.6}, "Hg 5d": {"electrons_per_atom": 9.9, "centre_eV": -4.35, "lower_mark_eV": -5.7, "upper_mark_eV": -1.5}, "F 2p": {"electrons_per_atom": 5.8, "centre_eV": -2.65, "lower_mark_eV": -4.9, "upper_mark_eV": -1.7}}, "shares_within_0.3_eV_of_the_valence_band_top_percent": {"F 2p": 63, "Hg 5d": 35, "the rest": 1}, "shares_within_0.3_eV_of_the_conduction_band_bottom_percent": {"F 2p": 14, "Hg 5d": 1, "the rest": 85}, "shares_of_the_highest_filled_state_percent": {"F 2p": 64, "Hg 5d": 35}, "shares_of_the_lowest_empty_state_percent": {"F 2p": 12, "Hg 5d": 1, "the rest": 87}}, "ground_state": {"method": "r²SCAN", "program": "our DFT code", "energy_above_hull_meV_per_atom": 12, "magnetic_order": "none"}, "notes_on_the_results": {"notes": ["The highest energy at which Cs 5p holds most of the states is −6.07 eV, with no empty range between that and the next filled states.", "The rest of the states lies in shells that aren't named, such as most elements' outer s, or in no orbital, as between the atoms. At the conduction-band bottom it is so large that the named shells are a poor description. Most metals' empty p shells aren't projected on, so their neighbours' counts and shares take in part of that weight."]}, "run_times": {"this_property": ["Our DFT code, r²SCAN single point with density of states, 2 runs (20 atoms, 4×4×4 k-mesh, 9×9×9 k-mesh for the density of states): 8 to 20 s each on 16 vCPUs.", "Of these, the runs added for the analysis of the shells (methods run: r²SCAN) used 5.3 vCPU-minutes.", "Of these, the runs added for the analysis of the band edges (methods run: r²SCAN) used 2.1 vCPU-minutes.", "A calculation may also rest on runs that weren't added for it."]}}